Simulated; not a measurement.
{"formula": "Ba3MnTi2O8", "space_group": "P-3m1", "property": "phonon spectrum", "method": {"name": "harmonic phonons by finite displacements in r²SCAN+U", "program": "Our DFT code for the forces and phonopy 4.13 for the interpolation, with our own scripts for the force constants and sums", "known_error": "In our tests of r²SCAN, 11 of 136 crystals with a measured structure had an imaginary mode, and in 7 crystals whose lowest mode was at 20i to 73i cm⁻¹, VASP's lay within 9 cm⁻¹ of it."}, "notes": ["The force constants are from frozen waves at 4 distinct wavevectors, on a superlattice that is at least 11 Å across.", "The LO–TO splitting is from Born charges and ε∞ found by perturbation theory in our DFT code with PBEsol+U, on the crystal as relaxed in PBEsol+U, with a U of 3.9 eV on Mn, so the longitudinal modes and the highest frequency are less sure than the rest.", "The optical frequencies at Γ are without the shift of the longitudinal modes.", "The zone's boundary is listed only where a wave doubles the cell.", "The dispersion's lines are in the reciprocal axes of the conventional cell, and run from Γ up to the wave that doubles the primitive cell. A point with * is interpolated, which is least sure for the lowest branches, and can make a real mode imaginary. At ζ = 0 the longitudinal modes have their shift for that direction.", "A negative frequency is an imaginary one.", "The remaining notes are on the crystal's structure and ground state.", "In our tests on oxides of divalent Mn or Ni, the gap in r²SCAN with a U was mostly too narrow, by up to 1.8 eV.", "r²SCAN+U can choose the wrong magnetic order, or give one to a crystal that really has none."], "caution": "Some of these results are doubtful; see the notes after them.", "values": {"has_imaginary_modes": true, "most_imaginary_frequency_cm-1": -78, "most_imaginary_at": "Γ", "highest_frequency_cm-1": 894, "optical_frequencies_at_gamma_cm-1": [-78, -78, 86, 86, 89, 90, 90, 101, 103, 103, 107, 124, 124, 134, 145, 145, 157, 202, 202, 233, 237, 278, 278, 285, 285, 331, 331, 344, 344, 367, 400, 660, 660, 679, 679, 738, 773, 793, 806], "highest_longitudinal_frequency_at_gamma_cm-1": 885, "frequencies_at_zone_boundary_cm-1": {"A": [-75, -75, 48, 48, 63, 63, 95, 98, 98, 102, 113, 113, 121, 121, 128, 133, 134, 146, 153, 153, 204, 204, 246, 258, 268, 268, 278, 278, 336, 336, 346, 346, 356, 408, 657, 657, 681, 681, 775, 787, 790, 894], "M": [-52, -18, 22, 71, 74, 74, 78, 85, 90, 104, 107, 115, 123, 137, 140, 175, 181, 191, 192, 196, 209, 216, 218, 219, 253, 275, 289, 297, 312, 333, 350, 360, 390, 393, 659, 679, 701, 725, 747, 785, 786, 803], "L": [16, 21, 35, 71, 76, 80, 87, 93, 94, 115, 115, 121, 130, 133, 150, 177, 180, 180, 188, 205, 209, 212, 212, 223, 266, 280, 304, 311, 323, 323, 324, 341, 353, 372, 659, 679, 714, 720, 737, 787, 809, 818]}, "dispersion_cm-1": {"(ζ, 0, 0)": {"ζ = 0": [-78, -57, 0, 0, 0, 86, 86, 89, 90, 95, 101, 103, 103, 107, 124, 134, 145, 145, 153, 157, 202, 233, 237, 254, 278, 281, 285, 285, 331, 344, 344, 351, 367, 400, 660, 660, 679, 738, 766, 773, 793, 806], "ζ = 1/4*": [-68, 31, 36, 44, 56, 76, 77, 86, 95, 100, 103, 110, 125, 126, 127, 156, 159, 161, 171, 173, 206, 210, 222, 250, 262, 275, 295, 306, 317, 338, 348, 355, 373, 398, 659, 675, 679, 738, 756, 775, 796, 801], "ζ = 1/2": [-52, -18, 22, 71, 74, 74, 78, 85, 90, 104, 107, 115, 123, 137, 140, 175, 181, 191, 192, 196, 209, 216, 218, 219, 253, 275, 289, 297, 312, 333, 350, 360, 390, 393, 659, 679, 701, 725, 747, 785, 786, 803]}, "(ζ, ζ, 0)": {"ζ = 0": [-78, -57, 0, 0, 0, 86, 86, 89, 90, 95, 101, 103, 103, 107, 124, 134, 145, 145, 153, 157, 202, 233, 237, 254, 278, 281, 285, 285, 331, 344, 344, 351, 367, 400, 660, 660, 679, 738, 766, 773, 793, 806], "ζ = 1/3*": [-54, -14, -14, 70, 76, 76, 84, 89, 89, 101, 116, 116, 152, 156, 172, 172, 177, 179, 179, 187, 193, 193, 228, 228, 261, 282, 282, 311, 320, 333, 333, 368, 385, 385, 674, 674, 706, 730, 730, 787, 787, 799], "ζ = 1/2": [-52, -18, 22, 71, 74, 74, 78, 85, 90, 104, 107, 115, 123, 137, 140, 175, 181, 191, 192, 196, 209, 216, 218, 219, 253, 275, 289, 297, 312, 333, 350, 360, 390, 393, 659, 679, 701, 725, 747, 785, 786, 803]}, "(0, 0, ζ)": {"ζ = 0": [-78, -78, 0, 0, 0, 86, 86, 90, 90, 99, 101, 103, 103, 107, 124, 124, 134, 145, 145, 170, 202, 202, 237, 278, 278, 285, 285, 299, 331, 331, 344, 344, 390, 400, 660, 660, 679, 679, 773, 773, 793, 885], "ζ = 1/4*": [-77, -77, 29, 29, 68, 75, 75, 95, 95, 102, 106, 108, 108, 120, 124, 124, 133, 148, 148, 163, 203, 203, 237, 274, 274, 281, 281, 283, 334, 334, 345, 345, 371, 406, 658, 658, 680, 680, 773, 782, 791, 890], "ζ = 1/2": [-75, -75, 48, 48, 63, 63, 95, 98, 98, 102, 113, 113, 121, 121, 128, 133, 134, 146, 153, 153, 204, 204, 246, 258, 268, 268, 278, 278, 336, 336, 346, 346, 356, 408, 657, 657, 681, 681, 775, 787, 790, 894]}}, "density_of_states": {"bin_width_cm-1": 50, "percent_of_modes": [4, 13, 16, 12, 9, 7, 10, 6, 0, 0, 0, 0, 0, 6, 5, 5, 2, 0], "percent_imaginary": 3.1}, "mean_frequency_cm-1": null, "zero_point_energy_meV_per_atom": null, "vibrational_entropy_J_per_K_mol_atoms": null, "isochoric_heat_capacity_J_per_K_mol_atoms": null}, "structure": {"cell": {"a": 5.853, "c": 7.489}, "sites": [["Ba", "1a", 0, 0, 0], ["Ba", "2d", "1/3", "2/3", 0.3501], ["Mn", "1b", 0, 0, 0.5], ["Ti", "2d", "1/3", "2/3", 0.784], ["O", "2d", "1/3", "2/3", 0.0214], ["O", "6i", 0.1683, 0.8317, 0.6849]], "relaxed_in": "r²SCAN+U (U = 1.7 eV on Mn and 1.4 eV on Ti)", "starting_structure": "a calculated one from the Alexandria database"}, "ground_state": {"method": "r²SCAN+U", "program": "our DFT code", "energy_above_hull_meV_per_atom": 25, "magnetic_order": "ferromagnetic", "kind_of_order_is_decided_in_this_method": false}, "notes_on_the_results": {"notes": ["There are imaginary modes at 3 of the 4 wavevectors that were calculated. The lowest calculated mode is 78i cm⁻¹ at Γ. It has 71% of its kinetic energy on O and 27% on Ba, and moves the atoms mostly perpendicular to c. O moves furthest. So the crystal would distort at 0 K, unless zero-point motion prevents it. Heat can make such a structure stable, which harmonic phonons can't show.", "The sums over the modes don't count as values, since they need every mode to be real. With every imaginary mode, which is 3.1% of all, taken as a real one of the same size, the sums over the zone give a mean frequency of 291 cm⁻¹, a zero-point energy of 54.0 meV per atom, and at 298 K an entropy of 28.1 and a heat capacity of 20.4 J/(K·mol of atoms). The lowest gap in the spectrum runs from 408 to 657 cm⁻¹.", "The forces are those of its calculated ferromagnetic order at 0 K.", "The remaining notes are on the crystal's structure and ground state.", "The magnetic order is undecided, since the lowest states are too close to rank with confidence.", "The gap depends on the order: in r²SCAN+U and on the same k-points, another state, with opposed spins and no net moment, has a gap that is 0.05 eV wider."]}, "run_times": {"this_property": ["Our DFT code, r²SCAN+U single point (14 atoms, 4×4×4 k-mesh, spin-polarised): 20 s on 4 vCPUs (AMD EPYC).", "Our DFT code, r²SCAN+U single point, 48 runs (spin-polarised): from 12 s (14 atoms, 4×4×4 k-mesh) to 31 s (28 atoms, 32 k-points) on 16 vCPUs, summing to 18 min.", "Our DFT code, PBEsol+U single point, 2 runs (14 atoms, spin-polarised): 9 s (48 k-points) and 23 s (240 k-points) on 4 vCPUs (AMD EPYC).", "Our DFT code, PBEsol+U relaxation (14 atoms, 48 k-points, spin-polarised, 6 steps): 18 s on 4 vCPUs (AMD EPYC).", "Our DFT code, PBEsol+U single point with band energies (14 atoms, 240 k-points, bands at 39 k-points, spin-polarised): 12 s on 16 vCPUs (AMD EPYC).", "Our DFT code, PBEsol+U single point with band energies (14 atoms, 240 k-points, bands at 13 k-points, spin-polarised): 20 s on 4 vCPUs (AMD EPYC).", "Our DFT code, PBEsol+U DFPT permittivity and Born charges with their ground state (14 atoms, 48 k-points, further k-points of its own for the field's response, spin-polarised): 18 s on 16 vCPUs (AMD EPYC).", "phonopy, phonon spectrum and thermal properties from given force constants (14 atoms): 4 s on 4 vCPUs (AMD EPYC).", "phonopy, phonon density of states from given force constants (14 atoms): 2 s on 4 vCPUs (AMD EPYC).", "phonopy, phonon dispersion from given force constants (14 atoms): 2 s on 4 vCPUs (AMD EPYC).", "Together these used 5.1 vCPU-hours."]}}